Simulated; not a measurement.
{"formula": "PH4Cl", "space_group": "P4/nmm", "property": "spin–orbit splittings at the band edges", "method": {"name": "r²SCAN with spin–orbit coupling", "program": "dft", "known_error": "In our tests on 11 semiconductors with no atom heavier than tellurium, r²SCAN's split-off energies were typically 5% under the measured ones (in Carrier and Wei, arXiv:cond-mat/0403409), while its gaps are usually too narrow, and its spin splittings have had only one test against measurement (Sakano et al., arXiv:1205.3005)."}, "notes": ["The bands, and so the gap, were made self-consistent with spin–orbit coupling, with no atom moved.", "The crystal has an inversion, which with time reversal keeps every level twofold, so no band's spins are split.", "Coordinates of k are in the reciprocal axes of the conventional cell.", "The remaining notes are on the crystal's structure and ground state.", "In a crystal of molecules, the gap in r²SCAN+rVV10 was typically 35 to 45% narrower than by G₀W₀ in our tests."], "structure": {"origin_choice": 2, "cell": {"a": 5.724, "c": 4.162}, "sites": [["P", "2a", 0.75, 0.25, 0], ["H", "8i", 0.25, 0.5516, 0.1983], ["Cl", "2c", 0.25, 0.25, 0.6189]], "relaxed_in": "r²SCAN+rVV10", "starting_structure": "a calculated one, made by putting other elements into a structure from the Materials Project or the Crystallography Open Database and relaxing it with the learned potential PET-OMat"}, "values": {"r²SCAN_gap_without_the_coupling_eV": 5.0, "r²SCAN_gap_with_the_coupling_eV": 4.98, "valence_top_at": "near k = (0, 0, 0.06)", "conduction_bottom_at": "A", "valence_spin_splitting_meV": 0, "valence_spin_splitting_coefficient_α_eV_Å": 0, "conduction_spin_splitting_meV": 0, "conduction_spin_splitting_coefficient_α_eV_Å": 0}, "ground_state": {"method": "r²SCAN+rVV10", "program": "dft", "energy_above_hull_meV_per_atom": 0, "magnetic_order": "none"}, "notes_on_the_results": {"notes": ["Without the coupling, neither edge is a threefold level that lies clear of the other bands, so no split-off energy is given."]}, "run_times": {"this_property": ["r²SCAN single point, 2 runs (12 atoms): 3 s (72 k-points) and 8 s (300 k-points) on 4 vCPUs (Intel Xeon).", "r²SCAN single point with band energies, 2 runs (12 atoms, 72 k-points): 4 s (bands at 3 k-points) and 6 s (bands at 68 k-points) on 4 vCPUs (Intel Xeon).", "r²SCAN+SOC single point with band energies (12 atoms, 72 k-points, with a search for the band edges over many further k-points): 6 s on 16 vCPUs (Intel Xeon).", "Together these used 3.0 vCPU-minutes."]}}